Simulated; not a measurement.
{"formula": "Sr2IrIn8", "space_group": "P4/mmm", "property": "Mössbauer parameters", "of": {"nucleus": "193Ir"}, "method": {"name": "r²SCAN", "program": "dft", "known_error": "These runs use's own PAW data, which differ from the ground state's."}, "notes": ["Spin–orbit coupling is left out, which can move the gradients at and beside Ir and In. In our tests it moved some heavy elements' by next to nothing, and Bi's in Bi₂Se₃ by over half."], "values": {"sites": {"Ir": {"isomer_shift_mm_per_s": -0.66, "quadrupole_splitting_mm_per_s": -0.09, "Vzz_1e21_V_per_m2": -0.59, "asymmetry": 0, "Vzz_axis": "along c"}}}, "structure": {"cell": {"a": 4.753, "c": 12.507}, "sites": [["Sr", "2g", 0, 0, 0.3043], ["Ir", "1a", 0, 0, 0], ["In", "2e", 0, 0.5, 0.5], ["In", "2h", 0.5, 0.5, 0.3006], ["In", "4i", 0, 0.5, 0.1173]], "relaxed_in": "r²SCAN", "starting_structure": "a calculated one from the Alexandria database"}, "ground_state": {"method": "r²SCAN", "program": "dft", "energy_above_hull_meV_per_atom": 57, "magnetic_order": "none"}, "notes_on_the_results": {"notes": ["The parameters are for atoms at rest. Velocities are for the γ ray of 73 keV. The splitting has the sign of eQVzz, for the ground level's tabulated quadrupole moment Q of +751 mb (Stone, IAEA, INDC(NDS)-0833, 2021).", "At Ir, a coarser mesh of k-points changes the quadrupole splitting by 0.01 mm/s.", "By Löwdin's projections in the DFT code, Ir's d orbitals hold 8.21 electrons, and dxy + dx²−y² − (dxz + dyz)/2 − dz² is −0.04, with z along the axis of Vzz. These counts move charge from anions to cations, so they compare only between sites with like neighbours, and to about 0.03 electron. A positive imbalance makes Vzz more positive, but uneven p orbitals, which aren't counted, often outweigh it.", "The isomer shift is against Ir metal, from the density at the nucleus by a straight line that is fitted to the measured shifts of 7 sites. So few sites make the known error itself unsure, and five of them are complex ions, which we calculated in salts of our own choice."]}, "run_times": {"this_property": ["r²SCAN single point with electric field gradients (11 atoms, 726 k-points): 73 s on 4 vCPUs (Intel Xeon).", "r²SCAN single point with electric field gradients on a coarser k-mesh as a check (11 atoms, 324 k-points): 26 s on 4 vCPUs (Intel Xeon).", "r²SCAN single point (11 atoms, 324 k-points): 27 s on 4 vCPUs (AMD EPYC).", "Together these used 8.4 vCPU-minutes."]}}